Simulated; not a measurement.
{"formula": "HfW2", "space_group": "Fd-3m", "property": "surface energy and work function", "of": {"face": "(1 1 0)", "termination": "half a plane of W, with HfW at 1.34 Å beneath it as cut"}, "method": {"name": "r²SCAN on a slab", "program": "dft", "known_error": "In our r²SCAN tests, work functions were 0.2 eV too low on average and up to 0.7 (37 faces of 16 crystals), and five elements' mean surface energies within 21% of measurement; compounds' are untested."}, "notes": ["The surface stress is rough: in our test on one face of a metal, it went from 0.8 to 1.9 N/m with the mesh and the thickness.", "The cut leaves half of one plane on each side, and a face that ends in a whole plane can have very different values.", "The cut breaks 34.4 Hf–W (3.15 Å), 14.7 W–W (2.68 Å) and 4.9 Hf–Hf (3.29 Å) bonds per nm², for the two new faces together.", "The slab is bare and stoichiometric. A learned potential (PET-OMat) chose its cut and starting positions, from which r²SCAN relaxed it. A reconstruction may have been missed, and no other thickness was tried.", "The values leave out spin–orbit coupling."], "caution": "The crystal's structure or ground state is in some doubt; see the notes after the results.", "values": {"surface_energy_J_per_m2": 3.33, "work_function_eV": 3.91, "tensile_surface_stress_averaged_over_directions_N_per_m": 2.9, "outer_atoms_move_out_from_slab_middle_A": {"W": -0.22}}, "structure": {"origin_choice": 2, "cell": {"a": 7.587}, "sites": [["Hf", "8a", 0.125, 0.125, 0.125], ["W", "16d", 0.5, 0.5, 0.5]], "relaxed_in": "r²SCAN", "starting_structure": "a measured one from the Crystallography Open Database", "slab": {"atoms": 60, "thickness_A": 13.4, "surface_cell": {"a": 7.59, "b": 10.73, "gamma": 90.0}}}, "ground_state": {"method": "r²SCAN", "program": "dft", "energy_above_hull_meV_per_atom": 0, "magnetic_order": "none"}, "notes_on_the_results": {"notes": ["Another cut of this face gives 3.33 J/m², as the mean of its two sides.", "The remaining notes are on the crystal's structure and ground state.", "Only estimates put some other structures of this formula higher, so one may still be lower. They rest partly on a stored DFT result in the DFT code's r²SCAN, and partly on a structure that a learned potential relaxed, and DFT didn't."]}, "run_times": {"this_property": ["The learned potential PET-OMat, first guess at the structure, which DFT may not use (6 atoms): 8 s on 4 vCPUs (Intel Xeon).", "The learned potential PET-OMat, screening and relaxations of candidate slabs, 4 runs (at most 112 atoms): from 34 s (1 face) to 2.8 min (7 faces) on 16 vCPUs, summing to 4.6 min.", "r²SCAN relaxation in a fixed cell, 6 runs (cell with vacuum): from 42 s (24 atoms, 49 k-points, 6 steps) to 3.9 min (60 atoms, 20 k-points, 5 steps) on 16 vCPUs (AMD EPYC), summing to 9.8 min.", "r²SCAN single point, 8 runs: from 45 s (24 atoms, 121 k-points, cell with vacuum) to 4.5 min (60 atoms, 48 k-points, cell with vacuum) on 16 vCPUs (AMD EPYC), summing to 13 min.", "r²SCAN single point, 4 runs: from 43 s (6 atoms, 1,815 k-points) to 2.2 min (6 atoms, 2,178 k-points) on 4 vCPUs, summing to 7.2 min.", "Together these used 7.7 vCPU-hours.", "These runs were for 6 cuts of its faces together."]}}